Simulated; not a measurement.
{"formula": "In2O3", "space_group": "R-3c", "property": "point defect", "of": {"defect": "F on O's site"}, "method": {"name": "r²SCAN supercell at one k-point, searched from several starting structures in PBEsol, corrected for its size, and set against HSE06's band edges", "program": "VASP 6.6.1, with our DFT code for the band edges and the permittivity, and pydefect 0.10.1 for the correction", "known_error": "Twenty donors' levels were 0.15 eV from measured ones on average, but the seven deeper than 0.1 eV were 0.4 off and the worst 1.4; formation energies were 0.5 eV off for Schottky and Frenkel pairs, nearly all in halides, and a like calculation of neutral oxygen vacancies was 0.8 eV off."}, "notes": ["Charges from +1 to −1 were calculated, in a supercell of 60 atoms whose images lie 9.7 Å apart. There, at one mean-value k-point, away from Γ, VASP relaxed eight defect structures with PBEsol, and then, with r²SCAN, the best at each charge that the defect held. A relaxation stops, often at its first step in the second functional, once it is predicted to gain under 4 meV more in the first or 8 meV in the second, and that gain is counted. One that runs out of steps may have up to 50 meV left. The size correction (after Kumagai and Oba) uses a static permittivity of 11.1 to 14.0 by axis.", "F₂ and O₂ are taken as no richer than at 1000 K and 1 bar, and all else is at 0 K.", "The remaining notes are on the crystal's structure and ground state.", "The measured crystal that matches it was made under high pressure, and may be only metastable at normal pressure.", "A real form can lie above another if it is made at high pressure or temperature. DFT can also misrank two forms, as r²SCAN puts rutile above anatase, and hcp Co above bcc.", "The gap of an oxide of Zn, Cd, In or tetravalent Sn in r²SCAN is often half the real one."], "caution": "Some of these results are doubtful; see the notes after them.", "structure": {"cell": {"a": 5.508, "c": 14.561}, "sites": [["In", "12c", 0, 0, 0.143], ["O", "18e", 0.2966, 0, 0.25]], "relaxed_in": "r²SCAN", "starting_structure": "a measured one from the Crystallography Open Database"}, "values": {"host_band_gap_eV": 2.74, "stable_charges": [1, 0], "transition_levels": [{"charges": "+1/0", "above_valence_band_eV": 2.72, "below_conduction_band_eV": 0.02, "kind": "shallow donor"}], "formation_energy_with_fermi_level_at_valence_band_top_eV": {"+1": -2.87, "0": -0.14}, "formation_energy_with_fermi_level_in_mid_gap_eV": -1.5, "growth_for_these_energies": {"favours_the_defect": "most", "chemical_potentials_from_elements_at_0_K_eV": {"F": -3.82, "O": -2.96}, "in_equilibrium_with": ["solid InO from Alexandria", "solid InOF from the Materials Project"]}}, "ground_state": {"method": "r²SCAN", "program": "our DFT code", "energy_above_hull_meV_per_atom": 21, "magnetic_order": "none"}, "notes_on_the_results": {"notes": ["Its formation energy is below zero at every Fermi level, so either the crystal takes up this defect in bulk, or a competing phase that would limit it isn't listed.", "Aligned by the mean electrostatic potential, HSE06's valence-band top lies 0.75 eV below r²SCAN's, and its conduction-band bottom 0.17 eV above r²SCAN's, whose gap is 1.81 eV with the supercell's settings. Unless it is said below, a deep level stays put while those edges move, so its depth changes by that edge's shift.", "The level (+1/0) is shallow: no deeper state of its electron was found by a search that began in PBEsol, and a hydrogen-like model with a calculated band mass of 0.2 free-electron masses binds it by roughly 0.018 eV.", "At a charge of +1, it has 4 In at 2.23 to 2.42 Å, where O had 4 In at 2.13 to 2.26 Å.", "At a charge of −1 the extra electrons spread widely from each of the search's usual starting structures that settled in PBEsol, whose conduction band lies too low. So four distorted starting structures were relaxed again at a k-point where that band lies 1.04 eV higher. None gave a settled structure with those electrons localised in the gap. A DX centre isn't ruled out.", "Only the nearest neighbours are listed, so longer bonds may be left out. HSE06 often makes so wide a gap too narrow, by a few tenths of an eV or, in the widest, by over 2 eV, so levels may lie further from one edge or both than is given, and one just inside the true gap may be missed. The edges' error also passes into the formation energies of charged states, and of those with a shallow or localised carrier.", "The remaining notes are on the crystal's structure and ground state.", "The crystal lies 21 meV per atom above another structure of this formula, a measured one (COD 2310009) in space group Ia-3."]}, "run_times": {"this_property": ["Our DFT code, r²SCAN single point (10 atoms, 4×4×4 k-mesh): 6 s on 4 vCPUs (Intel Xeon Platinum 8488C).", "Our DFT code, HSE06 single point with band energies, 2 runs (10 atoms, 4×4×4 k-mesh, bands at 1 k-point): 9 to 13 s each on 16 vCPUs (AMD EPYC).", "Our DFT code, r²SCAN single point with band energies (10 atoms, 196 k-points, bands at 4 k-points): 11 s on 4 vCPUs (Intel Xeon).", "Our DFT code, r²SCAN DFPT Γ-point phonons, permittivity and Born charges with their ground state (10 atoms, 5×5×5 k-mesh, further k-points of its own for the field's response): 52 s on 4 vCPUs (Intel Xeon 6975P-C).", "pydefect, finite-size charge corrections, 7 runs: 2 s each on 4 vCPUs, summing to 14 s.", "Its runs, timed or not, include those on the perfect crystal, and any on an element, but not those behind its hull of competing phases."]}}